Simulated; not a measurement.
{"formula": "AgScP2S6", "space_group": "P-31c", "property": "vacancy", "of": {"defect": "S vacancy", "charge": 0}, "method": {"name": "r²SCAN+rVV10 supercell, relaxed in a fixed cell", "program": "dft", "known_error": "In 25 pure metals the vacancy's energy was 0.3 eV from the measured one on average and up to 1.1 eV off, and five vacancies other than O's in compounds with a gap were 0.2 to 1.1 eV too low; no alloy or metallic compound was checked, and of magnetic compounds only two oxides, whose O vacancies were 0.3 and 0.9 eV too high."}, "notes": ["It is in a supercell of 60 atoms that repeats every 10.7 Å.", "In the compound the chemical potential of S is at most its element's, and wherever it is lower, the vacancy costs less by as much.", "Only the neutral defect was calculated, though in a crystal with a gap a charged one may cost less.", "The remaining notes are on the crystal's structure and ground state.", "r²SCAN+rVV10 puts Cu's and Ag's filled d levels too high, so such a compound's gap is typically 0.6 to 1.1 eV too narrow, and can close."], "structure": {"cell": {"a": 6.163, "c": 12.914}, "sites": [["Ag", "2c", "1/3", "2/3", 0.25], ["Sc", "2a", 0, 0, 0.25], ["P", "4f", "1/3", "2/3", 0.6644], ["S", "12i", 0.0303, 0.3383, 0.6209]], "relaxed_in": "r²SCAN+rVV10", "starting_structure": "a measured one from the Crystallography Open Database"}, "values": {"formation_energy_with_its_atom_put_in_its_element_eV": 1.61, "the_same_with_no_atom_moved_eV": 2.06, "element_as": "orthorhombic S₈ (space group Fddd)", "change_of_net_moment_muB": 0.0}, "ground_state": {"method": "r²SCAN+rVV10", "program": "dft", "energy_above_hull_meV_per_atom": 0, "magnetic_order": "none"}, "notes_on_the_results": {"notes": ["Relaxing moves the nearest atom, P, by 0.31 Å inwards.", "The crystal's gap in r²SCAN+rVV10 is 2.15 eV, and the vacancy leaves no level deep in it, and no free electrons or holes. Its filled levels lie in the valence band or near it, so any electrons that it frees lie that low, which doesn't rule out a deep donor.", "A learned potential (PET-OMat) gave DFT its first guess, and found no other low minimum by pushing the atoms around this vacancy. From the undistorted crystal, DFT reached the same energy."]}, "run_times": {"this_property": ["The learned potential PET-OMat, relaxations of a supercell with a vacancy (59 atoms, 1 defect position): 44 s on 16 vCPUs (AMD EPYC).", "r²SCAN+rVV10 relaxation in a fixed cell, 3 runs (9 k-points): from 30 s (60 atoms, 5 steps) to 38 s (59 atoms, 10 steps) on 16 vCPUs (AMD EPYC), summing to 1.7 min.", "r²SCAN+rVV10 single point, 8 runs: from 8 s (20 atoms, 27 k-points) to 38 s (59 atoms, 18 k-points) on 16 vCPUs (AMD EPYC), summing to 3.6 min.", "Together these used 96 vCPU-minutes.", "Its runs, timed or not, include those on the perfect crystal, but not any shared ones behind its element's energy."]}}